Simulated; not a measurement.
{"formula": "KCu2Mg2V3O12", "space_group": "C2/c", "property": "relaxed structure and formation energy", "method": {"name": "r²SCAN", "program": "dft", "known_error": "On oxides and halides in our tests, it missed measured formation enthalpies by 0.07 eV per atom and volumes by 1% on average. Its competing phases and elements may have used any of our builds. Put on one zero, their energies agreed within 0.13 meV per atom in nine of ten, but about one magnetic run in fifty ended in another state."}, "notes": ["A learned potential took the relaxation's first steps, and DFT finished it. No distortion of lower symmetry was looked for, except any that an order of spins or orbitals brings, so the crystal may be unstable against one.", "The hull is built from a list of measured and predicted phases of these elements, in the same method. Most of those were relaxed by a learned potential and then loosely by DFT, which in a few left the potential's cell as it was.", "In our tests the cohesive energies of 22 transition metals missed by 0.4 eV per atom on average, and a compound carries its elements' errors in proportion.", "A label such as Cu1 counts that element's sites, in the structure's order.", "Our list of phases has no other structure of this formula, so none was compared.", "r²SCAN can choose the wrong magnetic order, or give one to a crystal that really has none."], "caution": "Some of these results are doubtful; see the notes after them.", "structure": {"cell": {"a": 12.076, "b": 12.589, "c": 6.974, "beta": 112.55}, "sites": [["K", "4e", 0, 0.0073, 0.25], ["Cu", "4e", 0, 0.4949, 0.25], ["Cu", "4e", 0, 0.7327, 0.25], ["Mg", "8f", 0.213, 0.16, 0.622], ["V", "4e", 0, 0.2849, 0.25], ["V", "8f", 0.2344, 0.1206, 0.1184], ["O", "8f", 0.0378, 0.2088, 0.4666], ["O", "8f", 0.1092, 0.3798, 0.2675], ["O", "8f", 0.1114, 0.3894, 0.8265], ["O", "8f", 0.1541, 0.1753, 0.8748], ["O", "8f", 0.1798, 0.0017, 0.6115], ["O", "8f", 0.2172, 0.1869, 0.3191]], "relaxed_in": "r²SCAN", "before_relaxation": {"source": "a measured one from the Crystallography Open Database", "space_group": "C2/c", "cell": {"a": 12.159, "b": 12.72, "c": 6.856, "beta": 111.73}, "sites": [["K", "4e", 0, 0.0149, 0.25], ["Cu", "4e", 0, 0.5, 0.25], ["Cu", "4e", 0, 0.7405, 0.25], ["Mg", "8f", 0.2154, 0.1612, 0.6265], ["V", "4e", 0, 0.2884, 0.25], ["V", "8f", 0.2356, 0.1159, 0.1221], ["O", "8f", 0.036, 0.215, 0.477], ["O", "8f", 0.108, 0.38, 0.267], ["O", "8f", 0.114, 0.392, 0.824], ["O", "8f", 0.159, 0.172, 0.88], ["O", "8f", 0.179, 0.004, 0.613], ["O", "8f", 0.214, 0.186, 0.32]]}}, "values": {"formation_energy_eV_per_atom": -2.309, "energy_above_hull_meV_per_atom": 17, "cohesive_energy_eV_per_atom": 5.32, "band_gap_eV": 1.02, "gap_is_direct": false, "least_direct_gap_eV": 1.03, "density_g_per_cm3": 3.8, "volume_Å3_per_atom": 12.24, "magnetic_order": "antiferromagnetic", "kind_of_order_is_decided_in_this_method": true, "net_moment_μB_per_formula_unit": 0.0, "dimensions_of_bonding": 3, "is_polar": false, "nearest_neighbours_Å": {"V–O": 1.67, "Cu–O": 1.91, "Mg–O": 2.03, "K–O": 2.62}, "neighbours": {"K": "8 O at 2.62 to 2.90 Å [2 more O at 3.35 Å]", "Cu1": "4 O (2 at 1.91 and 2 at 1.93 Å) [CuO₄ square, angles 81 to 99°]", "Cu2": "6 O (2 at 1.98, 2 at 2.08 and 2 at 2.31 Å)", "Mg": "6 O at 2.03 to 2.16 Å [MgO₆ octahedron, angles 79 to 110°]", "V1 and V2": "4 O at 1.67 to 1.76 Å [VO₄ tetrahedron, angles 94 to 114°]", "O1 and O4": "1 V at 1.70 to 1.74 Å, 1 Mg at 2.07 to 2.15 Å, 1 Cu at 2.08 to 2.31 Å and 1 K at 2.87 to 2.90 Å", "O2": "1 V at 1.75 Å, 1 Cu at 1.93 Å and 1 Mg at 2.05 Å", "O3": "1 V at 1.76 Å and 2 Cu at 1.91 and 1.98 Å", "O5": "1 V at 1.67 Å, 1 Mg at 2.03 Å and 2 K at 2.62 and 2.70 Å", "O6": "1 V at 1.71 Å and 2 Mg at 2.08 and 2.16 Å"}, "shortest_distances_of_other_pairs_Å": {"Cu–V": 2.64, "Cu–Cu": 2.99, "Mg–Mg": 3.16, "Mg–V": 3.23, "Cu–Mg": 3.32, "K–V": 3.41, "K–Mg": 3.45, "K–Cu": 3.46, "K–K": 3.49, "V–V": 3.74}, "lowest_mixture_of_other_formulas": [{"formula": "KCuMg3V3O12", "space_group": "C2/c", "share_of_atoms": 0.333, "formation_energy_eV_per_atom": -2.57, "structure_is_from": "the Materials Project"}, {"formula": "K2MgV4O12", "space_group": "P2_1/c", "share_of_atoms": 0.317, "formation_energy_eV_per_atom": -2.625, "structure_is_by_analogy": true}, {"formula": "Mg2V2O7", "space_group": "P2_1/c", "share_of_atoms": 0.183, "formation_energy_eV_per_atom": -2.782, "structure_is_from": "the Materials Project"}, {"formula": "CuO", "space_group": "C2/c", "share_of_atoms": 0.167, "formation_energy_eV_per_atom": -0.771, "structure_is_from": "the Materials Project"}], "energy_above_that_mixture_meV_per_atom": 17}, "measured": ["Measured at an unlisted temperature: a = 12.159 Å, b = 12.720 Å, c = 6.856 Å and β = 111.73° (Zeitschrift für anorganische und allgemeine Chemie, 1993; COD 2002624). The relaxed volume is 0.6% smaller. In the measured cell, the relaxed fractional coordinates put every atom within 0.12 Å of its measured place.", "Measured: volume 12.31 Å³/atom (diffraction)."], "notes_on_the_results": {"notes": ["Through its 4 O, Cu1 shares edges with 1 Cu and 1 V, and corners with 2 Mg and 2 V. Through its 6 O, Cu2 shares edges with 1 Cu and 2 Mg, and corners with 6 V. Through its 6 O, Mg shares edges with 1 Cu and 1 Mg, and corners with 1 Cu and 6 V. Through its 4 O, V1 shares an edge with 1 Cu, and corners with 2 Cu and 4 Mg. Through its 4 O, V2 shares corners with 3 Cu and 4 Mg. That count leaves out K.", "The formation energy is relative to bcc K, fcc Cu, hcp Mg, bcc V and O₂ molecules.", "The relaxed crystal is itself among the listed phases, one from the Materials Project, and the Materials Project or the COD lists a sample in its space group.", "The band gap is indirect, from the zone-boundary point k = (1, 0, −0.5) to the zone-boundary point k = (0.5, 0.5, 0). The least direct gap lies at the zone-boundary point k = (1, 0, −0.5). Here k is in the reciprocal axes of the conventional cell.", "Without a U, the gap in r²SCAN of a compound with moments on an open d shell can be several times too narrow."]}, "run_times": {"relaxation_and_ground_state": ["The learned potential PET-OMat, first guess at the structure, which DFT may not use (40 atoms): 11 s on 4 vCPUs (Intel Xeon).", "r²SCAN single point, 30 runs (spin-polarised): from 11 s (40 atoms, 24 k-points, light settings) to 62 s (80 atoms, 16 k-points, light settings) on 16 vCPUs, summing to 15 min.", "r²SCAN single point (40 atoms, 24 k-points, light settings): 20 s on 4 vCPUs (AMD EPYC).", "r²SCAN relaxation, 4 runs (40 atoms): from 38 s (45 k-points, 7 steps) to 54 s (24 k-points, spin-polarised, 6 steps) on 16 vCPUs, summing to 3.1 min.", "r²SCAN single point with band energies, 2 runs (40 atoms, 72 k-points, spin-polarised): 1.7 min (bands at 51 k-points) and 2.1 min (bands at 69 k-points) on 16 vCPUs (AMD EPYC).", "Together these used 5.9 vCPU-hours."]}}